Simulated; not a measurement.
{"material": "amorphous Si₅₈C₄₂ at 2.380 g/cm³", "family": "covalent amorphous films", "design": {"base": "Si", "second": "C", "second_percent": 42, "third": null, "third_percent": 0, "fourth": null, "fourth_percent": 0, "packing": 94}, "nominal_atomic_percent": {"C": 42.0, "Si": 58.0}, "method": "One cell of this glass, which learned potentials quenched from the melt and DFT then relaxed. One cell's values scatter about the glass's. Springs hindered gas molecules from forming while it was hot, and where there is Si they also hinder any O from bonding to C or H. The density is an input. So fast a quench leaves far more dangling bonds than a real film has, and the composition may really crystallise or unmix. VASP then calculated the cells in r²SCAN+rVV10 at one k-point, without spin. A cell counts as relaxed if no force is over 0.15 eV/Å. A learned potential proposes how the ions follow a strain or a field, and directions in which it slides are pinned. That can leave one cell's modulus a fifth too high. The moduli are Voigt's averages, an upper bound. Neighbours are counted within 0.4 Å of the sum of their covalent radii but not across four-membered rings, and their means are over the atoms other than hydrogen. The mean bond length averages each kind of bond's median, and leaves out bonds to hydrogen. The formation energy is from the elements' crystals and molecules, whose runs had their own cutoff and k-meshes, with no correction. The electrons' responses are plain r²SCAN's. The spectrum is of independent electrons on a finer mesh, with the empty bands raised by HSE06's shift. The index is at 633 nm, from ε∞ in a finite field, with that spectrum's dispersion. A defect's absorption can pull a cell's index below √ε∞.", "check_against_measurements": {"summary": "Against measurements on deposited films, at their measured densities, this method's mean error, and its root-mean-square error in a change, were: Young's modulus 15% high and 31% (9 cases, and 4 with no value); index 31% high and 76% (10 cases, and 7 with no value); dielectric constant κ 4% low and 23% (13 cases, and 1 with no value). Over amorphous materials of all sorts, they were 1% high and 2% for 50 bond lengths, and 1% high and 13% for 53 coordination numbers. The index did no better than predicting no change. No formation energy or thermal conductivity was compared.", "properties": {"Young's modulus": {"bar": "missed, with an error in a change of 31%, against a bar of 22% and 143% for predicting no change", "least_change_taken_as_resolved": "37%"}, "dielectric constant κ": {"bar": "missed, with an error in a change of 23%, against a bar of 15% and 40% for predicting no change", "least_change_taken_as_resolved": "27%"}, "mean bond length": {"bar": "missed, with an error in a change of 2.7% among films, against a bar of 2% and 22% for predicting no change", "least_change_taken_as_resolved": "4%"}, "mean coordination number": {"bar": "missed, with an error in a change of 13% (15% among films), against a bar of 10% and 69% for predicting no change", "least_change_taken_as_resolved": "17%"}}, "failed": {"refractive index": "an error in a change of 76%, against a bar of 3.5% and 18% for predicting no change"}}, "atoms_in_the_cell": {"C": 42, "Si": 58}, "density_g_per_cm3": 2.38, "youngs_modulus_gpa": 174.965, "mean_coordination": 3.9, "mean_bond_length_angstrom": 2.024, "formation_energy_ev_per_atom": 0.305, "pressure_gpa": -11.704, "static_dielectric_constant": 14.145, "refractive_index": 3.288, "bulk_modulus_gpa": 72.232, "shear_modulus_gpa": 79.799, "electronic_dielectric_constant": 9.487, "hse06_gap_between_levels_at_gamma_ev": 0.78, "failures": [], "structure_from_the_learned_potential": {"cubic_cell_side_angstrom": 11.418, "positions_angstrom": {"C": [[1.536, 4.481, 9.596], [3.749, 6.243, 5.245], [2.376, 1.591, 9.421], [11.407, 8.817, 7.887], [6.77, 0.093, 1.066], [2.482, 11.02, 4.384], [7.926, 11.141, 9.438], [3.038, 2.947, 4.386], [1.49, 5.917, 7.185], [9.132, 10.074, 7.297], [2.197, 2.79, 0.925], [11.09, 11.069, 9.927], [3.922, 3.989, 7.531], [8.06, 2.389, 2.786], [2.524, 9.929, 9.367], [3.689, 0.588, 6.596], [6.033, 3.803, 5.028], [9.995, 11.393, 2.329], [6.884, 0.864, 6.429], [5.312, 9.425, 5.665], [9.913, 6.655, 6.387], [0.818, 11.306, 7.071], [9.465, 1.643, 8.188], [3.46, 6.948, 8.743], [7.749, 10.56, 3.617], [3.746, 11.41, 0.569], [0.782, 5.051, 4.371], [5.269, 1.074, 9.354], [4.605, 4.01, 10.254], [5.308, 0.853, 3.783], [0.984, 2.877, 6.832], [0.042, 1.663, 4.252], [9.887, 4.297, 8.664], [3.384, 5.284, 2.465], [10.934, 9.642, 4.875], [8.15, 2.162, 10.742], [11.083, 2.316, 10.648], [6.885, 3.5, 8.059], [9.092, 3.416, 5.782], [1.9, 7.982, 3.253], [2.391, 8.763, 6.25], [5.059, 2.788, 1.881]], "Si": [[8.304, 0.324, 7.599], [8.113, 3.301, 0.882], [2.929, 7.017, 6.795], [5.112, 8.326, 2.367], [7.841, 9.552, 8.58], [1.636, 8.78, 1.32], [0.214, 2.804, 0.976], [1.979, 4.185, 7.716], [6.732, 5.631, 5.373], [9.391, 6.086, 8.182], [6.902, 0.71, 10.551], [11.142, 4.072, 10.066], [9.04, 5.389, 5.205], [11.149, 7.673, 9.326], [3.82, 9.41, 0.589], [10.171, 8.718, 6.457], [2.728, 9.701, 3.062], [5.351, 0.401, 7.564], [0.883, 0.994, 10.367], [8.426, 3.051, 9.038], [6.878, 9.836, 2.043], [1.615, 9.668, 7.667], [5.124, 0.835, 1.742], [6.188, 2.628, 3.449], [5.586, 9.482, 7.65], [9.678, 2.784, 4.04], [1.995, 1.284, 7.517], [7.209, 2.836, 6.286], [1.206, 3.141, 4.92], [3.599, 0.307, 10.012], [10.544, 4.893, 3.363], [0.986, 8.355, 4.855], [5.167, 2.94, 8.79], [3.957, 8.672, 9.425], [1.637, 6.305, 9.047], [3.321, 3.439, 2.405], [0.082, 1.012, 2.449], [6.855, 5.444, 7.865], [10.371, 3.0, 7.245], [10.184, 4.661, 0.973], [5.672, 4.035, 0.552], [3.524, 10.167, 5.77], [4.207, 4.205, 5.568], [5.226, 7.526, 4.76], [2.729, 3.312, 10.498], [10.797, 10.594, 8.14], [2.409, 6.15, 3.745], [9.639, 10.25, 3.62], [2.03, 0.818, 1.011], [9.7, 1.065, 10.047], [3.644, 1.14, 4.708], [6.405, 11.072, 4.861], [0.68, 9.561, 10.526], [4.737, 6.003, 1.631], [0.309, 6.27, 5.82], [0.621, 11.336, 5.168], [8.239, 0.582, 2.309], [4.587, 5.424, 8.81]]}}, "structure_relaxed_by_dft": {"cubic_cell_side_angstrom": 11.418, "positions_angstrom": {"C": [[1.533, 4.474, 9.589], [3.739, 6.251, 5.236], [2.369, 1.603, 9.424], [11.4, 8.804, 7.892], [6.772, 0.112, 1.031], [2.503, 10.985, 4.375], [7.975, 11.177, 9.493], [3.045, 2.935, 4.382], [1.497, 5.904, 7.184], [9.131, 10.044, 7.333], [2.193, 2.782, 0.926], [11.099, 11.054, 9.937], [3.924, 3.983, 7.537], [8.064, 2.39, 2.789], [2.487, 9.906, 9.405], [3.693, 0.58, 6.603], [6.04, 3.801, 5.032], [9.99, 11.389, 2.314], [6.888, 0.87, 6.414], [5.32, 9.421, 5.689], [9.906, 6.663, 6.399], [0.826, 11.298, 7.082], [9.483, 1.637, 8.18], [3.456, 6.95, 8.746], [7.742, 10.543, 3.577], [3.742, 11.417, 0.574], [0.768, 5.029, 4.391], [5.267, 1.074, 9.348], [4.599, 4.031, 10.264], [5.308, 0.845, 3.762], [0.989, 2.871, 6.827], [0.044, 1.65, 4.255], [9.887, 4.291, 8.641], [3.353, 5.268, 2.471], [10.923, 9.637, 4.879], [8.139, 2.198, 10.731], [11.064, 2.315, 10.654], [6.883, 3.506, 8.056], [9.094, 3.418, 5.781], [1.804, 7.953, 3.201], [2.394, 8.754, 6.251], [5.065, 2.796, 1.874]], "Si": [[8.312, 0.34, 7.575], [8.133, 3.314, 0.891], [2.928, 7.011, 6.787], [5.048, 8.395, 2.443], [7.803, 9.641, 8.583], [1.625, 8.818, 1.37], [0.213, 2.819, 0.978], [1.984, 4.171, 7.718], [6.729, 5.644, 5.373], [9.391, 6.079, 8.188], [6.889, 0.75, 10.57], [11.146, 4.051, 10.028], [9.032, 5.397, 5.202], [11.163, 7.668, 9.339], [3.807, 9.438, 0.574], [10.18, 8.702, 6.459], [2.849, 9.607, 3.101], [5.36, 0.413, 7.558], [0.874, 1.001, 10.374], [8.43, 3.048, 9.032], [7.079, 9.683, 1.832], [1.607, 9.645, 7.671], [5.154, 0.829, 1.725], [6.197, 2.622, 3.438], [5.59, 9.477, 7.666], [9.667, 2.777, 4.033], [1.999, 1.288, 7.516], [7.217, 2.847, 6.284], [1.215, 3.129, 4.917], [3.585, 0.317, 10.021], [10.527, 4.896, 3.364], [0.963, 8.358, 4.839], [5.166, 2.946, 8.802], [3.958, 8.677, 9.447], [1.626, 6.287, 9.032], [3.319, 3.419, 2.396], [0.063, 1.03, 2.433], [6.836, 5.453, 7.859], [10.375, 3.004, 7.226], [10.218, 4.672, 0.966], [5.675, 4.071, 0.554], [3.523, 10.167, 5.784], [4.209, 4.196, 5.563], [5.225, 7.551, 4.79], [2.728, 3.313, 10.497], [10.809, 10.597, 8.152], [2.364, 6.134, 3.742], [9.623, 10.26, 3.621], [2.014, 0.811, 1.026], [9.672, 1.035, 10.048], [3.653, 1.127, 4.688], [6.423, 11.065, 4.816], [0.695, 9.546, 10.553], [4.704, 6.055, 1.675], [0.303, 6.256, 5.836], [0.636, 11.321, 5.18], [8.21, 0.564, 2.309], [4.572, 5.415, 8.811]]}}, "run_times": ["melt and quenches on learned NEPs in LAMMPS, and an anneal on PET-MAD-S 1.6, 6 runs (100 atoms): 2,795 to 4,989 s each on 4 vCPUs (AMD EPYC, Intel Xeon).", "r²SCAN+rVV10 relaxation in VASP, 6 runs (100 atoms): 282 to 886 s each on 16 vCPUs (AMD EPYC, Intel Xeon).", "r²SCAN response to a field in VASP, with no result, 2 runs: 85 to 86 s each on 16 vCPUs (AMD EPYC).", "r²SCAN+rVV10 elastic constants in VASP, 6 runs (100 atoms): 726 to 980 s each on 16 vCPUs (AMD EPYC, Intel Xeon).", "HSE06 levels in VASP, 4 runs (100 atoms): 106 to 663 s each on 16 vCPUs (AMD EPYC).", "r²SCAN optical spectrum in VASP, 4 runs (100 atoms): 287 to 755 s each on 16 vCPUs (AMD EPYC, Intel Xeon).", "r²SCAN response to a field in VASP, 2 runs (100 atoms): 2,360 to 3,613 s each on 16 vCPUs (AMD EPYC).", "r²SCAN+rVV10 force constants in VASP, 2 runs (100 atoms): 511 to 527 s each on 16 vCPUs (Intel Xeon)."]}